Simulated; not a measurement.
{"formula": "Sc2MgAu3", "space_group": "P4/mmm", "property": "plasma frequency and Fermi velocity", "method": {"name": "r²SCAN", "program": "The DFT code and BoltzTraP2 26.3.1", "known_error": "In our tests on 28 metals, its plasma frequencies missed the measured ones by 13% in the median and were mostly too high, most of all in the magnets Fe and FeSn, at 1.7 and 2.6 times the measured."}, "notes": ["BoltzTraP2 interpolated the bands from 429 irreducible k-points. The sums over the Fermi surface are at 300 K, without spin–orbit coupling. The plasma frequency is Drude's, unscreened. All electrons are taken to have one mean free path λ, which isn't calculated. Correlations that make electrons heavier are left out."], "caution": "The crystal's structure or ground state is in some doubt; see the notes after the results.", "structure": {"cell": {"a": 3.344, "c": 10.108}, "sites": [["Sc", "2g", 0, 0, 0.3286], ["Mg", "1a", 0, 0, 0], ["Au", "1d", 0.5, 0.5, 0.5], ["Au", "2h", 0.5, 0.5, 0.1667]], "relaxed_in": "r²SCAN", "starting_structure": "a calculated one from the Alexandria database"}, "values": {"plasma_frequency_eV": 5.65, "rms_fermi_velocity_1e5_m_per_s": 6.41, "resistivity_times_mean_free_path_1e-16_ohm_m2": 10.7, "lowest_plasma_frequency_eV": 5.45, "highest_plasma_frequency_eV": 5.75, "resistivity_times_mean_free_path_along_best_axis_1e-16_ohm_m2": 10.3, "resistivity_times_mean_free_path_along_worst_axis_1e-16_ohm_m2": 11.6}, "ground_state": {"method": "r²SCAN", "program": "dft", "energy_above_hull_meV_per_atom": 24, "magnetic_order": "none"}, "notes_on_the_results": {"notes": ["The plasma frequency is 5.75 eV in the ab plane and 5.45 along c, with a root mean square of 5.65. On their own k-mesh, these sums have 0.56 states per eV and atom at the Fermi level.", "The resistivity times λ is 10.3 × 10⁻¹⁶ Ω m² in the ab plane and 11.6 along c, with a harmonic mean of 10.7.", "The remaining notes are on the crystal's structure and ground state.", "Another structure of this formula, one from Alexandria in space group P-3m1, lies 22 meV per atom below the crystal."]}, "run_times": {"this_property": ["r²SCAN single point with band energies, 2 runs (6 atoms, 392 k-points): 9 s (bands at 72 k-points) and 16 s (bands at 180 k-points) on 4 vCPUs (AMD EPYC).", "r²SCAN single point with band energies, 3 runs (6 atoms, 392 k-points): from 7 s (bands at 429 k-points) to 10 s (bands at 320 k-points) on 16 vCPUs (AMD EPYC), summing to 26 s.", "BoltzTraP2, band interpolation and Boltzmann transport, 3 runs (6 atoms, 6 bands): from 14 s (72 irreducible k-points) to 16 s (180 irreducible k-points) on 4 vCPUs (AMD EPYC), summing to 45 s.", "Together these used 12 vCPU-minutes."]}}